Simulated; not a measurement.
{"kind": "the pinning of a ferroelectric domain wall by a point defect", "material": "ZrO₂", "phase": "the polar orthorhombic phase (Pca2₁), with its long axis a, its polar and spacer layers of oxygen stacked along b, and its polar axis c. Its non-polar parent is taken as the cubic fluorite", "condition": "on its own relaxed lattice", "wall": "180° wall on (010), with the tetragonal pattern reversed and the polar layers in register, which is locally Pbca", "domains": "B is A under the operation (a,b,−c) about a cation's site of the cubic fluorite. The tetragonal pattern is the oxygen columns' alternating shift along a.", "route": "As the wall moves, the threefold oxygens pass through the cations' plane, into the next tetrahedron along c. A layer that is half switched shears towards the monoclinic phase, and isn't counted as a form of this wall.", "defect": "a vacancy of O, with a charge of +2", "site": "at (0.25, 0.25, 0.25) of the non-polar parent's cell. The oxygen's site has 4 cation neighbours in A and 4 in B", "method": "Plane-wave PAW DFT at 0 K, with no applied field and no zero-point energy, in our DFT code, whose builds are named with the runs below. The main method is r²SCAN+rVV10, on whose forces the structures were relaxed. The periodic cell has 168 sites and two walls, and is 35 Å long. Its vectors are held at the clean cell's, midway through a step. The defect repeats every 7.3 Å along the wall, one to 54 Å², and every energy is for that area. A uniform background balances its charge, with no correction. Its images make a charged sheet, whose field can attract a wall that is more polarisable than a domain. One wall was put at 4 places, 5.1 Å apart. At each, the defect began on its own site, wherever the switching had carried that, and its diffusion wasn't searched. Deep in a domain the defect lies 10.1 Å or more from either wall. Each time DFT relaxed it, the learned potential PET-MAD then relaxed 11 shaken copies, and DFT tried the lowest other forms that it found, and those from the wall's other places, if any. PET-MAD also relaxed up to 17 starts each time with one nearby oxygen moved by about 1 Å. DFT tried up to three low forms from those, and any like forms from the other places, short of a hop, which lowered none of the structures. A wall's stated distance leaves out any slide or lean of under a fifth of a step. At its lowest place, the host's moves and any empty site count from a clean cell whose wall lies only about there, which can shift them by 0.1 Å or more. A climbing elastic band joins each place to the next. It began on the clean wall's path, and on another too where PET-MAD found a lower one from other orders of the moving rows. The values in r²SCAN, PBEsol, LDA and HSE06 are single points on the main method's structures, stretched to each one's own lattice, which tend to agree better than separate relaxations would. Our DFT code's energies are on a shifted 2×2×1 k-mesh, at a cutoff of 540 eV (510 in HSE06). Its search for lower electronic states was on for each of those points, which were closed shells, without spin.", "numerical_checks": "For 55 cases in AlN, GaN and ZnO, a cell of 1.5 or 2 times the area, with longer columns, changed 54 bindings by 0.012 eV on average (7% of their mean size, and 0.15 eV at most, though some under 0.04 eV rose by half or more), and one by 0.22 eV, or 46% (GaN's N vacancy with a charge of +3, which took another form in the wider cell). But the barrier through the defect, less the clean wall's, fell in 46 of the 47 that have one, on average by about 100% of its mean size, and in nine enough to change its sign. For three defects in PbTiO₃, at 2.25 times the area, those two changes were 27% and 87%. For six at HfO₂'s Pbca wall, at twice the area, they were 7% and 104%, and for a charged vacancy the second changed sign. At another of HfO₂'s (010) walls three bindings fell by 8 to 38%, most for a charged vacancy that had held the wall partway through a step. So barriers, and such bindings, hold only for the cell that is named. Other walls of fluorites, and the niobates, hadn't been compared so. In 16 cases VASP's bindings on the same structures differed by 4% on average. Three times as many shaken copies changed none of 15 defects in AlN, HfO₂ and PbTiO₃ by over 1 meV, but shakes can miss a lower form altogether. Only fluorites can have had such starts, and the method says if they did. ", "series": ["The 180° wall on (010), with the tetragonal pattern reversed and the polar layers in register, which is locally Pbca, moving so that the threefold oxygens pass through the cations' plane, into the next tetrahedron along c, in ZrO₂, on its own relaxed lattice, with a defect at (0.25, 0.25, 0.25) of the non-polar parent's cell, in a supercell of 168 sites, changing the defect", "The 180° wall on (010), with the tetragonal pattern reversed and the polar layers in register, which is locally Pbca, moving so that the threefold oxygens pass through the cations' plane, into the next tetrahedron along c, with a vacancy of O, with a charge of +2, at (0.25, 0.25, 0.25) of the non-polar parent's cell, in a supercell of 168 sites, changing the crystal"], "lab_check": "No measured wall energy, barrier or binding energy was found for HfO₂ or ZrO₂, so these values are unchecked. Of the first twelve 180° walls calculated in Hf₀.₅Zr₀.₅O₂, the main method's lowest is the one that is locally Pbca, which is the one that has been imaged (PMC8814215). That is a weak test, since earlier calculations agree. A preprint's line scans find more La at two of HfO₂'s walls than in the domains (arXiv:2603.15041), and our mark, set beforehand, was that La paired with a vacancy binds by over 0.05 eV at more than half of the walls. It does so at four of the six that were calculated, one of them by only 0.07 eV, and the other two give no binding, since the vacancy hops. That too is weak, as it tests only a sign, and our rule for telling a hop was settled after those runs.", "frame": "The wall lies in the xy plane, with the domain A above it and B below, and a step moves it upwards, so that B grows. From the non-polar parent, A's cations are shifted against its anions towards +x, and B's towards −x, and at a 90° wall both towards +z as well. A row is a line of atoms along x.", "meanings": "The binding energy is how far the lowest of the wall's places lies below the defect deep in the domain that it prefers. It's about zero or negative for a defect that repels the wall. It's counted from the named site, and another may be far lower even in a domain. The highest climb is the largest rise from any place to a later one as the wall passes, where steps beyond those calculated are taken to have the clean barrier.", "binding_energy_eV": {"r²SCAN+rVV10": -0.002, "r²SCAN": 0.0, "PBEsol": -0.001, "LDA": -0.002, "HSE06": 0.001}, "energy_deep_in_B_less_that_deep_in_A_eV": {"r²SCAN+rVV10": 0.0, "r²SCAN": 0.0, "PBEsol": -0.001, "LDA": -0.002, "HSE06": -0.002}, "clean_wall's_barrier_eV": {"r²SCAN+rVV10": 0.656, "r²SCAN": 0.688, "PBEsol": 0.65, "LDA": 0.69, "HSE06": 0.768}, "barrier_of_the_step_through_the_defect_upwards_and_downwards_eV": {"r²SCAN+rVV10": [1.095, 1.166], "r²SCAN": [1.139, 1.212], "PBEsol": [1.026, 1.117], "LDA": [1.044, 1.164], "HSE06": [1.229, 1.316]}, "highest_climb_to_pass_the_defect_upwards_and_downwards_eV": {"r²SCAN+rVV10": [1.25, 1.25], "r²SCAN": [1.293, 1.293], "PBEsol": [1.194, 1.194], "LDA": [1.255, 1.257], "HSE06": [1.398, 1.4]}, "agreement": "Every method puts the defect's binding energy to the wall within 0.02 of zero. The methods agree on the sign of the barrier of the step through the defect, as the mean of its two directions, less the clean wall's, and span 18% of the largest value. The methods agree on the sign of the highest climb to pass the defect, in the harder direction, less the clean wall's barrier, and span 14% of the largest value.", "as_the_wall_passes": {"states": ["defect deep in A", "wall 5.0 Å below the defect", "top of band 1", "wall 0.0 Å below the defect", "top of band 2", "wall 5.0 Å above the defect", "top of band 3", "wall 10.1 Å above the defect", "defect deep in B"], "energies_eV": {"r²SCAN+rVV10": [0.0, 0.093, 1.096, 0.155, 1.25, 0.084, 0.85, 0.002, 0.0], "r²SCAN": [0.0, 0.092, 1.138, 0.154, 1.293, 0.081, 0.884, 0.0, 0.0], "PBEsol": [0.0, 0.089, 1.059, 0.168, 1.194, 0.077, 0.843, 0.001, -0.001], "LDA": [0.0, 0.104, 1.124, 0.211, 1.255, 0.091, 0.901, 0.0, -0.002], "HSE06": [0.0, 0.098, 1.252, 0.169, 1.398, 0.082, 0.974, -0.003, -0.002]}}, "in_r²SCAN+rVV10": {"clean_wall_energy_mJ_per_m2": -23, "single_domain": {"lattice_Å": {"a": 5.271, "b": 5.06, "c": 5.083}, "change_of_polarisation_as_the_wall_passes_by_Berry_phases_µC_per_cm2": 132.8}, "deep_in_A": {"a vacancy of O": {"distances_of_the_nearest_counter_ions_from_the_empty_site_Å": [2.1, 2.39, 2.48, 2.62]}, "furthest_move_of_a_host_atom": "O, by 0.51 Å"}, "deep_in_B": {"a vacancy of O": {"distances_of_the_nearest_counter_ions_from_the_empty_site_Å": [2.1, 2.39, 2.48, 2.62]}, "furthest_move_of_a_host_atom": "O, by 0.52 Å"}, "at_the_lowest_of_the_wall's_places": {"a vacancy of O": {"distances_of_the_nearest_counter_ions_from_the_empty_site_Å": [2.1, 2.39, 2.48, 2.62]}, "furthest_move_of_a_host_atom": "O, by 0.53 Å"}}, "from_the_last_filled_level_to_the_first_empty_one_on_the_k-mesh_deep_in_A_deep_in_B_and_at_the_lowest_place_eV": {"about": "The charged sheet bends the bands across this cell, which can narrow these by 1 eV or more, and in a squat cell its images can widen them. So they're neither the crystal's gap nor a lone defect's level.", "r²SCAN+rVV10": [3.46, 3.47, 3.45], "HSE06": [4.47, 4.49, 4.46], "with_the_walls_and_no_defect": {"r²SCAN+rVV10": 4.53, "HSE06": 5.66}}, "structure_in_r²SCAN+rVV10": {"about": "The atoms within 3.9 Å of the defect at the lowest of the wall's places, in Å from it.", "atoms": ["O -2.072 -0.292 0.009", "Zr -1.139 1.359 1.131", "O 0.500 -0.487 -2.265", "Zr -1.201 -1.398 -1.523", "O 0.136 -2.410 -0.251", "Zr 1.496 -1.644 1.110", "O 2.479 -0.229 -0.106", "O 0.396 -0.558 2.411", "Zr 1.549 1.308 -1.665", "O 0.147 2.592 -0.381", "O 0.667 1.952 1.961", "O -2.119 0.347 -2.502", "O -2.409 2.312 -0.284", "O -2.041 0.454 2.674", "O -1.964 -2.214 2.069", "O 2.721 2.386 -0.337", "O 0.298 2.072 -3.054", "O -2.361 -2.885 -0.337"]}, "run_times": ["r²SCAN+rVV10 relaxation of the unit cell in our DFT code, with starts or steps proposed by the learned potential PET-MAD, and its Berry phases (12 atoms): 42 s on 8 vCPUs (AMD EPYC).", "r²SCAN+rVV10 relaxations and elastic bands of a clean wall in our DFT code, with starts or steps proposed by the learned potential PET-MAD and a rough term for long-range fields (84 atoms): 971 s on 16 vCPUs (AMD EPYC).", "r²SCAN+rVV10 single points in our DFT code, with a search for lower electronic states, 3 runs (84 to 168 atoms): 196 to 2,125 s each on 16 vCPUs (AMD EPYC, AMD EPYC 9755).", "r²SCAN+rVV10 relaxations and elastic bands of the clean wall in the defect's cell, in our DFT code, with starts or steps proposed by the learned potential PET-MAD (168 atoms): 1,750 s on 16 vCPUs (AMD EPYC).", "r²SCAN+rVV10 relaxations of the defect with the wall at one place, in our DFT code, with starts or steps proposed by the learned potential PET-MAD, 6 runs (167 atoms): 214 to 730 s each on 16 vCPUs (AMD EPYC, Intel Xeon).", "r²SCAN+rVV10 relaxations in our DFT code, where the defect's forms at the wall's places differed, from each other's: 5 s on 16 vCPUs (AMD EPYC).", "a search by the learned potential PET-MAD for forms of the defect with one anion moved far, and r²SCAN+rVV10 relaxations in our DFT code of any low ones, 6 runs: 159 to 354 s each on 16 vCPUs (AMD EPYC, AMD EPYC 9755, Intel Xeon).", "r²SCAN+rVV10 elastic bands of one step of the wall, in our DFT code, with starts or steps proposed by the learned potential PET-MAD, 3 runs (167 atoms): 678 to 3,006 s each on 16 vCPUs (AMD EPYC 9755, AMD EPYC 9R45, Intel Xeon).", "r²SCAN relaxation of the unit cell in our DFT code, with starts or steps proposed by the learned potential PET-MAD, and its Berry phases (12 atoms): 49 s on 8 vCPUs (AMD EPYC).", "r²SCAN single points in our DFT code, with a search for lower electronic states, 2 runs (167 to 168 atoms): 416 to 4,128 s each on 16 vCPUs (AMD EPYC, Intel Xeon).", "PBEsol relaxation of the unit cell in our DFT code, with starts or steps proposed by the learned potential PET-MAD, and its Berry phases (12 atoms): 51 s on 8 vCPUs (AMD EPYC).", "PBEsol single points in our DFT code, with a search for lower electronic states, 2 runs (167 to 168 atoms): 216 to 729 s each on 16 vCPUs (Intel Xeon).", "LDA relaxation of the unit cell in our DFT code, with starts or steps proposed by the learned potential PET-MAD, and its Berry phases (12 atoms): 42 s on 8 vCPUs (AMD EPYC).", "LDA single points in our DFT code, with a search for lower electronic states, 2 runs (167 to 168 atoms): 222 to 496 s each on 16 vCPUs (AMD EPYC, AMD EPYC 9755).", "HSE06 relaxation of the unit cell in our DFT code, with starts or steps proposed by the learned potential PET-MAD (12 atoms): 51 s on 8 vCPUs (AMD EPYC).", "HSE06 single points in our DFT code, with a search for lower electronic states, 2 runs (167 to 168 atoms): 2,705 to 8,570 s each on 16 vCPUs (AMD EPYC, Intel Xeon)."]}